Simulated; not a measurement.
{"formula": "Cs2PdWSe4", "space_group": "Fddd", "property": "relaxed structure and formation energy", "method": {"name": "r²SCAN+rVV10", "program": "dft"}, "notes": ["A learned potential took the relaxation's first steps, and DFT finished it. No distortion of lower symmetry was looked for, except any that an order of spins or orbitals brings, so the crystal may be unstable against one.", "The values with spin–orbit coupling rest on a further run, with no atom moved. All the others leave it out.", "The hull is built from a list of measured and predicted phases of these elements, in the same method. Most of those were relaxed by a learned potential and then loosely by DFT, which in a few left the potential's cell as it was.", "In our tests the cohesive energies of 22 transition metals missed by 0.4 eV per atom on average, and a compound carries its elements' errors in proportion.", "Our list of phases has no other structure of this formula, so none was compared."], "caution": "Some of these results are doubtful; see the notes after them.", "structure": {"origin_choice": 2, "cell": {"a": 5.762, "b": 14.488, "c": 24.714}, "sites": [["Cs", "16g", 0.125, 0.125, 0.3029], ["Pd", "8a", 0.125, 0.125, 0.125], ["W", "8b", 0.125, 0.125, 0.625], ["Se", "32h", 0.1012, 0.2779, 0.8192]], "relaxed_in": "r²SCAN+rVV10", "before_relaxation": {"source": "a calculated one from the Alexandria database", "space_group": "Fddd", "origin_choice": 2, "cell": {"a": 5.827, "b": 14.956, "c": 25.515}, "sites": [["Cs", "16g", 0.125, 0.125, 0.3031], ["Pd", "8a", 0.125, 0.125, 0.125], ["W", "8b", 0.125, 0.125, 0.625], ["Se", "32h", 0.1001, 0.2803, 0.8202]]}}, "values": {"formation_energy_eV_per_atom": -0.913, "energy_above_hull_meV_per_atom": 14, "cohesive_energy_eV_per_atom": 4.06, "band_gap_eV": 0.88, "gap_is_direct": false, "least_direct_gap_eV": 1.14, "density_g_per_cm3": 5.61, "volume_Å3_per_atom": 32.24, "magnetic_order": "none", "formation_energy_with_spin_orbit_eV_per_atom": -0.906, "band_gap_with_spin_orbit_eV": 0.88, "least_direct_gap_with_spin_orbit_eV": 1.13, "dimensions_of_bonding": 3, "is_polar": false, "nearest_neighbours_Å": {"W–Se": 2.36, "Pd–Se": 2.52, "Cs–Se": 3.55}, "neighbours": {"Cs": "8 Se at 3.55 to 3.86 Å", "Pd": "4 Se at 2.52 Å and 2 W at 2.88 Å [PdSe₄ tetrahedron, angles 103 to 114°]", "W": "4 Se at 2.36 Å and 2 Pd at 2.88 Å [WSe₄ tetrahedron, angles 107 to 113°]", "Se": "1 W at 2.36 Å, 1 Pd at 2.52 Å (W–Se–Pd 72°) and 4 Cs at 3.55 to 3.86 Å"}, "lowest_mixture_of_other_formulas": [{"formula": "Cs2WSe4", "space_group": "Pnma", "share_of_atoms": 0.583, "formation_energy_eV_per_atom": -1.039, "structure_is_by_analogy": true}, {"formula": "Cs2Pd3Se4", "space_group": "Fmmm", "share_of_atoms": 0.375, "formation_energy_eV_per_atom": -0.857, "structure_is_from": "the Materials Project"}, {"formula": "W", "share_of_atoms": 0.042}], "energy_above_that_mixture_meV_per_atom": 14}, "notes_on_the_results": {"notes": ["Through its 4 Se, Pd shares edges with 2 W. Through its 4 Se, W shares edges with 2 Pd. That count leaves out Cs.", "The formation energy is relative to bcc Cs, fcc Pd (ferromagnetic in r²SCAN+rVV10, unlike the real metal; the moments lower that metal by about 10 meV per Pd atom), bcc W and trigonal Se.", "No moments survive from a start with parallel spins.", "The band gap is indirect, from a point near k = (0.57, 0, 0) to Γ. The least direct gap lies at a point near k = (0.54, 0, 0). Here k is in the reciprocal axes of the conventional cell.", "At its size, the gap in r²SCAN+rVV10 is typically 20 to 40% too narrow, by our tests, and can be under half the real one."], "on_the_method": {"known_error": "On compounds with a large volume per atom in our tests, it missed measured formation enthalpies by 0.06 eV per atom and volumes by 1.7% on average. Its competing phases and elements may have used any of our builds. Put on one zero, their energies agreed within 0.13 meV per atom in nine of ten, but about one magnetic run in fifty ended in another state."}}, "run_times": {"relaxation_and_ground_state": ["The learned potential PET-MAD, first guess at the structure, which DFT may not use (16 atoms): 12 s on 4 vCPUs (AMD EPYC).", "r²SCAN+rVV10 single point, 2 runs (16 atoms): 30 s (30 k-points) and 43 s (20 k-points, spin-polarised) on 4 vCPUs (Intel Xeon).", "r²SCAN+rVV10 single point, 2 runs (16 atoms): 16 s (120 k-points) and 22 s (80 k-points) on 16 vCPUs (Intel Xeon).", "r²SCAN+rVV10 relaxation (16 atoms, 40 k-points, 6 steps): 9 s on 16 vCPUs (AMD EPYC).", "r²SCAN+rVV10 single point with band energies, 3 runs (16 atoms, 48 k-points): from 18 s (bands at 11 k-points) to 33 s (bands at 60 k-points) on 16 vCPUs (Intel Xeon), summing to 73 s.", "r²SCAN+rVV10+SOC single point with band energies (16 atoms, 30 k-points, bands at 13 k-points): 33 s on 16 vCPUs (Intel Xeon).", "Together these used 46 vCPU-minutes."]}}